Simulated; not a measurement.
{"formula": "C11H16N4O5", "space_group": "P2_1", "property": "band gap", "method": {"name": "HSE06, without phonons or spin–orbit coupling, but for the values that name the coupling", "program": "dft", "known_error": "In our tests on crystals of molecules or rare-gas atoms, HSE06's gap was 2 to 4.6 eV narrower than our G₀W₀'s and 3.8 narrower than one measured band gap, though 0.3 above one edge of absorption."}, "notes": ["Coordinates of k are in the reciprocal axes of the conventional cell."], "values": {"band_gap_eV": 5.2, "gap_type": "indirect", "valence_top_at": "zone-boundary point k = (0.5, 0, −0.5)", "conduction_bottom_at": "zone-boundary point k = (0, 0, 0.5)", "least_direct_gap_eV": 5.4, "least_direct_gap_at": "zone-boundary point k = (0.5, 0, −0.5)", "band_gap_with_spin_orbit_eV": 5.2}, "structure": {"cell": {"a": 4.863, "b": 15.245, "c": 8.584, "beta": 98.9}, "sites": [["C", "2a", -0.0019, 0, 0.3223], ["C", "2a", 0.0583, 0.7009, 0.4251], ["C", "2a", 0.0694, 0.5545, 0.8269], ["C", "2a", 0.1736, 0.3003, 0.4712], ["C", "2a", 0.2299, 0.0374, 0.4391], ["C", "2a", 0.2493, 0.361, 0.3493], ["C", "2a", 0.2693, 0.3131, 0.1936], ["C", "2a", 0.3005, 0.5127, 0.9433], ["C", "2a", 0.3195, 0.2815, 0.6171], ["C", "2a", 0.3906, 0.3763, 0.0853], ["C", "2a", 0.4144, 0.5759, 0.0791], ["H", "2a", 0.0063, 0.4285, 0.0273], ["H", "2a", 0.0601, 0.9331, 0.2952], ["H", "2a", 0.0627, 0.2911, 0.1394], ["H", "2a", 0.1148, 0.064, 0.116], ["H", "2a", 0.0985, 0.4141, 0.3241], ["H", "2a", 0.1369, 0.6196, 0.7955], ["H", "2a", 0.1852, 0.4928, 0.6196], ["H", "2a", 0.2124, 0.6529, 0.4049], ["H", "2a", 0.2393, 0.1871, 0.7857], ["H", "2a", 0.3945, 0.0342, 0.6576], ["H", "2a", 0.3685, 0.19, 0.292], ["H", "2a", 0.3529, 0.7509, 0.7072], ["H", "2a", 0.4514, 0.3905, 0.3923], ["H", "2a", 0.4755, 0.4975, 0.8817], ["H", "2a", 0.4763, 0.203, 0.121], ["H", "2a", 0.5145, 0.3059, 0.6787], ["O", "2a", 0.2313, 0.0082, 0.583], ["O", "2a", 0.357, 0.8783, 0.919], ["O", "2a", 0.3643, 0.5585, 0.2143], ["O", "2a", 0.4058, 0.0882, 0.4037], ["O", "2a", 0.4449, 0.1404, 0.9566], ["N", "2a", 0.0629, 0.7493, 0.5539], ["N", "2a", 0.1684, 0.2192, 0.6814], ["N", "2a", 0.2055, 0.4314, 0.0046], ["N", "2a", 0.4522, 0.2359, 0.2246]], "relaxed_in": "r²SCAN+rVV10", "starting_structure": "a measured one from the Crystallography Open Database"}, "ground_state": {"method": "r²SCAN+rVV10", "program": "dft", "energy_above_hull_meV_per_atom": 143, "band_gap_eV": 4.29, "magnetic_order": "none"}, "notes_on_the_results": {"notes": ["Spin–orbit coupling doesn't change the gap in r²SCAN on this structure, and so is taken not to change HSE06's."]}, "run_times": {"this_property": ["HSE06 single point with band energies (72 atoms, 8 k-points, bands at 4 k-points): 20 s on 16 vCPUs (AMD EPYC).", "r²SCAN single point, 2 runs (72 atoms): 16 s (64 k-points) and 20 s (16 k-points) on 16 vCPUs.", "r²SCAN single point with band energies, 2 runs (72 atoms, 16 k-points): 36 s (bands at 49 k-points) and 38 s (bands at 35 k-points) on 16 vCPUs (Intel Xeon).", "r²SCAN+SOC single point with band energies (72 atoms, 16 k-points, with a search for the band edges over many further k-points): 3.9 min on 16 vCPUs (Intel Xeon).", "Together these used 97 vCPU-minutes.", "Of these, the runs added for a study of the band edges with spin–orbit coupling (methods run: r²SCAN, r²SCAN+SOC) used 92 vCPU-minutes.", "A calculation may also rest on runs that weren't added for it."]}}